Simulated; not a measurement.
{"formula": "Ta4Ge2C", "space_group": "Pbam", "property": "Bader charges", "method": {"name": "r²SCAN, with Bader's analysis of the density", "program": "our DFT code", "known_error": "In our tests on over 100 crystals, our DFT code's and VASP's mean charges of an element differed by 0.01 e in the median, and by about 0.3 e at most, in perchlorates, where our DFT code's match a calculation with all the electrons."}, "notes": ["Sites are numbered by element in the order of the structure's list, and are given only where an element's atoms differ by 0.05 e or more.", "A Bader charge is not an oxidation state: in a salt it's usually smaller, and in an alloy it also counts how the atoms share the space.", "Our own script averages the atoms' charges, and gives any maximum of the density on a bond between two like atoms of a non-metal or metalloid to those atoms.", "Electrons between the atoms, as in an electride, count as an atom's unless the density has a maximum there.", "The values leave out spin–orbit coupling."], "structure": {"cell": {"a": 6.895, "b": 9.8, "c": 3.241}, "sites": [["Ta", "4g", 0.1866, 0.0755, 0], ["Ta", "4h", 0.1339, 0.7994, 0.5], ["Ge", "4g", 0.0717, 0.3588, 0], ["C", "2b", 0, 0, 0.5]], "relaxed_in": "r²SCAN", "starting_structure": "a calculated one from the Alexandria database"}, "values": {"mean_charges_e": {"Ta": 1.03, "Ge": -1.05, "C": -2.02}, "charges_of_unlike_sites_e": {"Ta1": 1.11, "Ta2": 0.96}, "mean_basin_volumes_Å3": {"Ta": 14.9, "Ge": 19.2, "C": 11.3}}, "ground_state": {"method": "r²SCAN", "program": "our DFT code", "energy_above_hull_meV_per_atom": 55, "magnetic_order": "none"}, "run_times": {"this_property": ["Our DFT code, r²SCAN single point with Bader charges (14 atoms, 432 k-points): 22 s on 16 vCPUs (AMD EPYC)."]}}